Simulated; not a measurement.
{"formula": "CaPd2In2", "space_group": "P4/nmm", "property": "electric field gradients and quadrupole couplings", "method": {"name": "r²SCAN", "program": "our DFT code", "known_error": "In our tests on 74 crystals, 83 quadrupole couplings of various elements lay typically 10% from the measured ones, and within 25% four times in five, though small ones can be far off."}, "notes": ["The gradients are for atoms at rest. Vzz is the tensor's principal value of largest size. A coupling is the size of eQVzz/h, for the isotope's tabulated quadrupole moment Q (Stone, IAEA, INDC(NDS)-0833, 2021). A site's number counts its element's sites in the structure's order.", "Spin–orbit coupling is left out, which can move the gradients at and beside In. In our tests it moved some heavy elements' by next to nothing, and Bi's in Bi₂Se₃ by over half."], "caution": "Some of these results are doubtful; see the notes after them.", "structure": {"origin_choice": 2, "cell": {"a": 4.69, "c": 10.254}, "sites": [["Ca", "2c", 0.25, 0.25, 0.2341], ["Pd", "2a", 0.75, 0.25, 0], ["Pd", "2c", 0.25, 0.25, 0.6267], ["In", "2b", 0.75, 0.25, 0.5], ["In", "2c", 0.25, 0.25, 0.8789]], "relaxed_in": "r²SCAN", "starting_structure": "a calculated one from the Alexandria database"}, "values": {"sites": {"Ca": {"Vzz_1e21_V_per_m2": 0.11, "asymmetry": 0.0, "isotope": "43Ca", "quadrupole_coupling_size_MHz": 0.106, "highest_NQR_line_MHz": 0.023}, "Pd1": {"Vzz_1e21_V_per_m2": 6.32, "asymmetry": 0.0, "isotope": "105Pd", "quadrupole_coupling_size_MHz": 101, "highest_NQR_line_MHz": 30.3}, "Pd2": {"Vzz_1e21_V_per_m2": null}, "In1": {"Vzz_1e21_V_per_m2": 4.04, "asymmetry": 0.0, "Vzz_axis": "along c", "isotope": "115In", "quadrupole_coupling_size_MHz": 75.4, "highest_NQR_line_MHz": 12.6}, "In2": {"Vzz_1e21_V_per_m2": -3.38, "asymmetry": 0.0, "Vzz_axis": "along c (towards a neighbouring Pd)", "isotope": "115In", "quadrupole_coupling_size_MHz": 63.1, "highest_NQR_line_MHz": 10.5}}}, "ground_state": {"method": "r²SCAN", "program": "our DFT code", "energy_above_hull_meV_per_atom": 71, "magnetic_order": "none"}, "notes_on_the_results": {"notes": ["In 10²¹ V/m², Vzz comes out as −0.02 (asymmetry 0.00) at Pd2. That isn't given as a value, since it changes much with the k-points.", "By Löwdin's projections, In1's p orbital along the axis of Vzz holds 0.75 electrons, and the two across it 0.71 each on average; In2's p orbital along the axis of Vzz holds 0.77 electrons, and the two across it 0.75 each on average. These counts move charge from anions to cations, so they compare only between sites with like neighbours, and to about 0.03 electron. In our tests an imbalance of under 0.2 electron followed the gradient poorly.", "The gradient at Pd1 is what is left of large parts that cancel. In our repeats of gradients over 0.3 × 10²¹ V/m² that passed our other checks, our DFT code's and VASP's sizes differed by over a quarter at 3 of 36 sites of Pd and 12 of 55 of Pt.", "At Ca and Pd1, a coarser mesh of k-points may change the gradient by up to a quarter, or by 0.04 × 10²¹ V/m² where it is small.", "The remaining notes are on the crystal's structure and ground state.", "Another structure of this formula, one from Alexandria in space group P2_1/m, lies 25 meV per atom below the crystal."]}, "run_times": {"this_property": ["Our DFT code, r²SCAN single point with electric field gradients (10 atoms, 1,800 k-points): 19 s on 16 vCPUs (Intel Xeon).", "Our DFT code, r²SCAN single point with electric field gradients (10 atoms, 800 k-points): 52 s on 4 vCPUs (Intel Xeon).", "Our DFT code, r²SCAN single point (10 atoms, 384 k-points): 44 s on 4 vCPUs (Intel Xeon).", "Together these used 11 vCPU-minutes."]}}